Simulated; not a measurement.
{"title": "the first reaction of Cl₂ near the Si–Ge back bond of (*Ge)₂(*GeCl)SiCl, on Si(100)-(2×1), with one Cl on each dimer atom", "sort": "an etchant's first reaction at a bond", "process": "chemical etching, by neutral molecules or atoms in a vacuum, with no ions, light or solvent", "equation": "the surface + Cl₂(g) → Cl (held as an anion, with a Bader charge of -0.5, near the surface but with no covalent bond to it) + Cl (on the site's own Si49 and its neighbour Ge52), with the surface's Si49–Ge52 parted", "notation": "A star marks an atom that is bound to the rest of the solid, a dot a dangling bond, and (g) one molecule or atom in the gas.", "surface": "Si(100)-(2×1), with one Cl on each dimer atom. Ge took the place of three of the Si atoms that bind the reacting atom to the solid.", "molecules": ["Cl₂, chlorine"], "method": {"slab": "The slab was cut from the bulk crystal, with 7 atomic layers and an H-capped back. The lowest 2 layers and their H are held. For this record DFT relaxed all but the 32 held atoms of the slab's 80 (Ge₃Si₅₃H₁₆Cl₈), in a periodic cell of 10.87 by 10.87 Å at 90° (1.18 nm²) that is 27.5 Å high. The cell's sides and the held atoms' places were set beforehand, with our DFT code, another plane-wave PAW code.", "dft": "Plane-wave PAW DFT in VASP 6.6.1, with a cutoff of 500 eV, a 2×2 mesh of k-points shifted from Γ by 0.5 and 0.5 of a step, Gaussian smearing of 0.01 eV and a dipole correction. Each gas is one molecule in a box, at the same cutoff. The PAW datasets are VASP's Cl_h, Ge_GW, Ge_d, H_GW and Si, whose projectors are applied in real space on slabs. Of an element's two, the one with the d shell as valence is for its atoms in the bonds that the search named, those that leave, those bound to N, O or F before the step, and a gas's. Structures were converged on r²SCAN+rVV10's own forces, to 0.03 eV/Å unless a doubt says otherwise, by our optimiser, in which a learned potential only chooses the next point. Each energy is then a single point from a fresh start, with its total moment held at a whole number. Where a closed shell on a slab had orbitals that polarise easily, or a narrow gap, a start with opposed moments was tried too, and a triplet if that won, if the gap was narrow or, in r²SCAN+rVV10, if one atom had filled and empty levels close together. A molecule with a small gap was tried at other total moments. Other methods began from r²SCAN+rVV10's moments, and on a slab kept an open shell's total. The lowest state is given, and that search can miss a lower one. The values in HSE06-D3(BJ), rev-vdW-DF2 and RPBE are such single points on r²SCAN+rVV10's structures, and not those methods' own minima or saddles. RPBE has no dispersion term, so can put a state that dispersion binds, as it does a large adsorbed molecule, far too high. Short launches in RPBE start each run, seed its spins, and print the charges of r²SCAN+rVV10's orbitals, which they then hold still. Their energies and forces, of which VASP can warn, aren't used. HSE06's exact exchange is on VASP's coarser grid (PRECFOCK = Fast), which by an estimate puts about 1% of such cases off by 0.02 to 0.05 eV, or over 10% of a small value.", "search": "Paths were searched with the potential PET-MAD (PET-MAD-S 1.6, learned from r²SCAN without spin), with D3(BJ) added. From 5 choices of reacting atoms it relaxed 129 poses with the bonds half made, tried to climb from 19 of them to saddles, and drove the bonds from 10 other starts, and found 13 paths, repeats included. The choices were of these sorts: end on; side on. 6 of the lowest paths were then tried in DFT. The record gives one that runs downhill from the gas if there is one, and otherwise the lowest, preferring those without side reactions. Each saddle has a negative curvature in DFT, and was followed down on both sides. A lower path, or another reaction altogether, may exist. Any barrier between the gas and the path's start wasn't searched for in DFT. Beside those counts, a second search from 32 new starts, with another learned potential, offered DFT no further path. Paths that begin after some other reaction were refused.", "clusters": "A value “on a cluster” is the slab's in HSE06-D3(BJ), plus the named method's less HSE06-D3(BJ)'s on H12Cl4Ge3Si6, which is cut from each structure around the reacting atoms, with H on its 12 cut bonds. A gas is its own cluster. Those runs are PySCF's, all-electron and scalar-relativistic (X2C), with density fitting and no counterpoise correction. The functionals are in x2c-TZVPPall with added diffuse functions, and the VV10 and rVV10 terms are evaluated on densities that were converged without them. Whatever the cluster leaves out, such as most of a molecule's binding by dispersion, stays the hybrid's. As a test of the cut, the change from r²SCAN+rVV10 to HSE06-D3(BJ) in the barrier differs by 0.03 eV between cluster and slab, or 4% of that value. In six steps of deposition, ωB97M-V's values on a cluster lay a mean 0.07 eV (6%) from its values on the whole slab in our DFT code, mostly binding more, and 0.19 eV (25%) for one adsorption.", "zero_point_terms": "They are harmonic, from the vibrations of 7 atoms at and around the reacting bonds, with all the others held. DFT's are from central differences of 0.03 Å, which soften the turning of an X–H, so that a free H₂'s or HF's reads up to about 200i cm⁻¹. "}, "known_errors": ["Where 17 saddles from the same search were set against experiments, mostly for small molecules on silicon and metals, r²SCAN+rVV10's energy from the gas was off by 0.38 eV on average (70% of their mean size), and too low in 16. Against seven measured activation energies of eliminations from silanes, halodisilanes and germanes in the gas, r²SCAN+rVV10 with zero-point terms was off by 0.18 eV on average (8%), and missed our mark on the changes between like reactions (0.28 eV off, or about 100% of their mean size). On those molecules ωB97M-V (7%) and CCSD(T) (5%) met our marks. The highest step of one atom's removal didn't predict the measured activation energies of eight whole etches of Si and SiO₂, and missed our mark. Three of those, all by halogens or their atoms, had a stage for which no path to a stable product was found, and the other five were off by 0.8 eV on average (about 80%). These checks, and any counts of repeated searches, are from calculations in our DFT code, another code. The quickest 26 of 28 steps that were searched afresh in both codes had the same sort of outcome, though in one a search found only a part of the path. Their r²SCAN+rVV10 barriers and other energies differed by a mean 0.018 eV (under 2%), and by at most 0.05 eV but for two reaction energies (0.13 and 0.28 eV), whose searches probably found different products. The other 2 weren't compared.", "In a random 44 steps with a whole barrier, a harder search from another seed moved that by a mean 0.04 eV (3%), and lowered no highest saddle by over 0.05 eV, but in two it found only a barrier 0.3 or 0.5 eV (5 or 48%) higher. Of eight with a partial or stray path, it lowered one by 1.05 eV (75% of those barriers' mean). Of 11 with no barrier, it gave a saddle in one. ", "Energies are electronic ones, extrapolated to no smearing, with no zero-point, thermal or entropy terms and no spin–orbit coupling. They hold for this slab and coverage, and the slab's size wasn't varied for this case.", "Only this bond was searched, so the etchant may react more easily at another. "], "doubts": ["Some of these results are doubtful; see the notes after them."], "reacting_bonds": {"mechanism_searched": "A search for the cleavage of just this bond found no path from the whole etchant and surface. So this one asked only for one Cl–Cl bond's parting beside it, and the equation tells what followed.", "how_the_search_began": "end on", "bonds_to_break": ["Cl81–Cl82"], "pairs_that_the_search_drew_together": ["Si49–Cl81"]}, "outcome": "One saddle was found on the path.", "values": [{"quantity": "barrier", "definition": "The energy of the saddle less that of the path's start.", "eV": {"r²SCAN+rVV10": 0.6, "HSE06-D3(BJ)": 0.77, "rev-vdW-DF2": 0.47, "RPBE": 1.1, "ωB97M-V on a cluster": 0.98}, "agreement": "The slab's 3 methods with dispersion span 0.30 eV, or 50% of r²SCAN+rVV10's value.", "zero_point_term_to_add_eV": {"r²SCAN+rVV10": -0.01}}, {"quantity": "saddle's energy from the gas", "definition": "The energy of the saddle less that of the reactants apart. It's negative where the saddle lies below the gas's level.", "eV": {"r²SCAN+rVV10": 0.39, "HSE06-D3(BJ)": 0.56, "rev-vdW-DF2": 0.26, "RPBE": 1.22, "ωB97M-V on a cluster": 0.81}, "agreement": "The slab's 3 methods with dispersion agree on the sign, and span 0.30 eV, or 77% of r²SCAN+rVV10's value. RPBE, without dispersion, has the same sign as r²SCAN+rVV10.", "zero_point_term_to_add_eV": {"r²SCAN+rVV10": 0.0}}, {"quantity": "reverse barrier", "definition": "The energy of the saddle less that of the path's end.", "eV": {"r²SCAN+rVV10": 0.56, "HSE06-D3(BJ)": 0.47, "rev-vdW-DF2": 0.44, "RPBE": 0.33, "ωB97M-V on a cluster": 0.48}, "agreement": "The slab's 3 methods with dispersion span 0.12 eV, or 21% of r²SCAN+rVV10's value.", "zero_point_term_to_add_eV": {"r²SCAN+rVV10": -0.02}}, {"quantity": "largest rise", "definition": "Each method's own largest rise from one state to a later one, between the reactants and the products, among the states that it calculated. In r²SCAN+rVV10 it's from the path's start to the saddle.", "eV": {"r²SCAN+rVV10": 0.6, "HSE06-D3(BJ)": 0.77, "rev-vdW-DF2": 0.47, "RPBE": 1.22, "ωB97M-V on a cluster": 0.98}, "agreement": "The slab's 3 methods with dispersion span 0.30 eV, or 50% of r²SCAN+rVV10's value.", "zero_point_term_to_add_eV": {"r²SCAN+rVV10": -0.01}}, {"quantity": "adsorption energy", "definition": "The energy of the path's start less that of the reactants apart. It's negative where the gas binds, before it reacts. Only places near the reacting sites were searched.", "eV": {"r²SCAN+rVV10": -0.21, "HSE06-D3(BJ)": -0.21, "rev-vdW-DF2": -0.21, "RPBE": 0.11, "ωB97M-V on a cluster": -0.18}, "agreement": "The slab's 3 methods with dispersion agree on the sign, and span 0.00 eV, or 0% of r²SCAN+rVV10's value. RPBE, without dispersion, has the opposite sign to r²SCAN+rVV10.", "zero_point_term_to_add_eV": {"r²SCAN+rVV10": 0.01}}, {"quantity": "reaction energy", "definition": "The energy of the path's end less that of the reactants apart. It's negative where the step releases energy. The product is the minimum in which this path ends, and may not be the lowest.", "eV": {"r²SCAN+rVV10": -0.17, "HSE06-D3(BJ)": 0.09, "rev-vdW-DF2": -0.18, "RPBE": 0.88, "ωB97M-V on a cluster": 0.33}, "agreement": "The slab's 3 methods with dispersion disagree on the sign, and span 0.27 eV, or 159% of r²SCAN+rVV10's value. RPBE, without dispersion, has the opposite sign to r²SCAN+rVV10. ωB97M-V on a cluster has the opposite sign to r²SCAN+rVV10.", "zero_point_term_to_add_eV": {"r²SCAN+rVV10": 0.03}}], "rate_constants": {"about": "log₁₀ of rates in s⁻¹ over one saddle at one site, by harmonic transition-state theory. Each takes its method's energies, and r²SCAN+rVV10's quantum vibrations of the atoms that the zero-point terms cover, with those under 50 cm⁻¹ raised to that. The spread is that of the methods with dispersion. It isn't the whole error, since tunnelling, other paths, anharmonic motion and the other atoms' entropy are left out. None is given where a barrier is too low for the theory, or from a molecule that the method binds by under 3kT. They haven't been checked against measurements, and aren't rates of growth or etching.", "tables": [{"of": "From the gas over the saddle. It's for a free site and an ideal gas at 1 Torr, and holds while adsorbed molecules mostly desorb again. None is given where they would mostly fill the site.", "rates": [{"celsius": 25, "log10_per_second": {"r²SCAN+rVV10": -5.0, "HSE06-D3(BJ)": -7.8, "rev-vdW-DF2": -2.7, "RPBE": -18.9, "ωB97M-V on a cluster": -12.0}, "spread_in_decades": 9.3}, {"celsius": 250, "log10_per_second": {"r²SCAN+rVV10": -1.8, "HSE06-D3(BJ)": -3.4, "rev-vdW-DF2": -0.5, "RPBE": -9.7, "ωB97M-V on a cluster": -5.8}, "spread_in_decades": 5.3}, {"celsius": 600, "log10_per_second": {"r²SCAN+rVV10": 0.0, "HSE06-D3(BJ)": -0.9, "rev-vdW-DF2": 0.8, "RPBE": -4.7, "ωB97M-V on a cluster": -2.4}, "spread_in_decades": 3.2}]}, {"of": "From the path's start over the saddle. The molecule can desorb instead, so this doesn't rank gases by how readily they react.", "rates": [{"celsius": 25, "log10_per_second": {"r²SCAN+rVV10": 1.6, "HSE06-D3(BJ)": -1.1, "rev-vdW-DF2": 3.8, "RPBE": null, "ωB97M-V on a cluster": -4.7}, "spread_in_decades": 8.5}, {"celsius": 250, "log10_per_second": {"r²SCAN+rVV10": 6.0, "HSE06-D3(BJ)": 4.4, "rev-vdW-DF2": 7.2, "RPBE": null, "ωB97M-V on a cluster": 2.3}, "spread_in_decades": 4.9}]}, {"of": "Backwards from the path's end over the saddle.", "rates": [{"celsius": 25, "log10_per_second": {"r²SCAN+rVV10": 3.3, "HSE06-D3(BJ)": 4.9, "rev-vdW-DF2": 5.4, "RPBE": 7.2, "ωB97M-V on a cluster": 4.7}, "spread_in_decades": 2.1}, {"celsius": 250, "log10_per_second": {"r²SCAN+rVV10": 7.3, "HSE06-D3(BJ)": 8.2, "rev-vdW-DF2": 8.5, "RPBE": 9.5, "ωB97M-V on a cluster": 8.1}, "spread_in_decades": 1.2}, {"celsius": 600, "log10_per_second": {"r²SCAN+rVV10": 9.5, "HSE06-D3(BJ)": 10.0, "rev-vdW-DF2": 10.2, "RPBE": 10.8, "ωB97M-V on a cluster": 10.0}, "spread_in_decades": 0.7}]}]}, "states": {"about": "All of these are r²SCAN+rVV10's, unless a key names another method. An atom's number is its place in the cell, and a bonded neighbour is any atom within about 1.3 times the sum of the covalent radii, which at a saddle can be a mere contact. Energies count from the surface before the step, with any arriving gas far away. An imaginary wavenumber is from DFT's curvature along a direction that the optimiser's model gave, so its size is roughly a lower limit. A slab's gap and edges are those of the whole thin slab at its k-points, surface states and underside included, so they aren't the material's own. Those points omit Γ, so they can overstate even the slab's gap, and serve only to compare states. Where a molecule has no bound empty level, its LUMO is a state of its box. The dipole is the whole cell's, and is positive where its positive end is on top. Bader's charges are left out where their basins were doubtful, and on a slab with covalent bonds between like atoms, where their signs can mislead. Hirshfeld's are on another scale, and are usually several times smaller. ", "in_order": [{"state": "the surface before the step", "is": "a minimum", "bonded_neighbours_Å": {"Si49": "Cl73 2.05, Ge41 2.38, Ge48 2.38, Ge52 2.46"}, "hirshfeld_charges_e": {"Si49": 0.11}, "gap_eV": {"r²SCAN+rVV10": 1.52, "HSE06-D3(BJ)": 1.95}, "band_edges_from_the_vacuum_eV": {"r²SCAN+rVV10": {"highest_filled": -6.22, "lowest_empty": -4.7}, "HSE06-D3(BJ)": {"highest_filled": -6.55, "lowest_empty": -4.6}}, "dipole_e_Å": -0.69}, {"state": "the arriving gas", "is": "a molecule of Cl₂", "lengths_Å": {"Cl81–Cl82": 1.99}, "bonded_neighbours_Å": {"Cl81": "Cl82 1.99", "Cl82": "Cl81 1.99"}, "hirshfeld_charges_e": {"Cl81": 0.0, "Cl82": 0.0}, "homo_lumo_gap_eV": {"r²SCAN+rVV10": 3.5, "HSE06-D3(BJ)": 4.8}}, {"state": "the path's start", "is": "a minimum", "energy_eV": -0.21, "lengths_Å": {"Cl81–Cl82": 2.0, "Si49–Cl81": 4.67}, "bonded_neighbours_Å": {"Si49": "Cl73 2.05, Ge41 2.38, Ge48 2.38, Ge52 2.46", "Cl81": "Cl82 2.00", "Cl82": "Cl81 2.00"}, "hirshfeld_charges_e": {"Si49": 0.11, "Cl81": -0.01, "Cl82": -0.02}, "gap_eV": {"r²SCAN+rVV10": 1.51, "HSE06-D3(BJ)": 1.95}, "dipole_e_Å": -0.76}, {"state": "the saddle", "is": "a saddle", "energy_eV": 0.39, "lengths_Å": {"Cl81–Cl82": 2.11, "Si49–Cl81": 2.73}, "bonded_neighbours_Å": {"Si49": "Cl73 2.05, Ge48 2.40, Ge41 2.40, Ge52 2.69", "Cl81": "Cl82 2.11, Ge52 2.77", "Cl82": "Cl81 2.11"}, "hirshfeld_charges_e": {"Si49": 0.12, "Cl81": 0.03, "Cl82": -0.07}, "gap_eV": {"r²SCAN+rVV10": 1.26, "HSE06-D3(BJ)": 1.78}, "dipole_e_Å": -0.77, "other_bonds_since_the_reactants": "Ge52–Cl81 formed"}, {"state": "the path's end", "is": "a minimum", "energy_eV": -0.17, "lengths_Å": {"Cl81–Cl82": 2.57, "Si49–Cl81": 2.16}, "bonded_neighbours_Å": {"Si49": "Cl73 2.01, Cl81 2.16, Ge41 2.36, Ge48 2.36", "Cl81": "Si49 2.16, Ge52 2.43", "Cl82": "none"}, "hirshfeld_charges_e": {"Si49": 0.17, "Cl81": 0.09, "Cl82": -0.41}, "gap_eV": {"r²SCAN+rVV10": 1.12, "HSE06-D3(BJ)": 1.46}, "dipole_e_Å": -1.38, "other_bonds_since_the_reactants": "Ge52–Cl81 formed, and Si49–Ge52 parted"}]}, "structures": {"about": "Positions in Å of the reacting groups and the atoms that hold them, with the vacuum along +z. The minima and saddles are r²SCAN+rVV10's. The slab is periodic in its plane, so two bonded atoms may be printed a cell apart.", "the path's start": "Ge41 4.14 6.75 13.75; Ge48 1.40 4.01 13.76; Si49 3.19 4.96 15.01; Ge52 4.93 3.22 14.95; Cl73 2.71 5.50 16.92; Cl81 3.26 2.65 19.06; Cl82 1.69 2.58 20.31", "the saddle": "Ge41 4.18 6.72 13.72; Ge48 1.40 4.00 13.81; Si49 3.13 5.05 15.09; Ge52 5.04 3.16 14.97; Cl73 2.43 6.24 16.60; Cl81 3.26 3.21 17.10; Cl82 2.59 2.63 19.02", "the path's end": "Ge41 4.20 6.75 13.70; Ge48 1.39 3.96 13.71; Si49 2.84 5.32 14.99; Ge52 5.21 2.96 14.86; Cl73 1.70 6.54 16.12; Cl81 3.89 4.18 16.50; Cl82 2.85 4.95 18.71"}, "notes_on_the_results": {"doubts": ["By the path's end, Si49–Ge52 parted too. The search didn't ask for that, and the energies include it."]}, "run_times": ["search for the step's paths with the learned potential PET-MAD and D3(BJ), 2 runs (82 atoms): 996 to 4,388 s each on 16 vCPUs (AMD EPYC, Intel Xeon).", "starts for a second search with the learned potential PET-MAD and D3(BJ), 2 runs (82 atoms): 117 to 187 s each on 8 vCPUs (Intel Xeon).", "searches for saddles and their ends with a learned potential, and not DFT, 2 runs (82 atoms): 50 to 302 s each on one shared H100.", "search for the lowest product with the learned potential PET-MAD and D3(BJ) (82 atoms): 135 s on 16 vCPUs (Intel Xeon).", "single points of a molecule or a capped cluster in HSE06-D3(BJ), ωB97M-V, r²SCAN+rVV10, in a triple-zeta basis, in PySCF, 4 runs (23 to 25 atoms): 272 to 417 s each on 16 vCPUs (Intel Xeon).", "single points of a molecule or a capped cluster in HSE06-D3(BJ), ωB97M-V, r²SCAN+rVV10, in a triple-zeta basis, in PySCF (2 atoms): 11 s on 8 vCPUs (Intel Xeon).", "search for open lines to the bond with the learned potential PET-MAD and D3(BJ) (82 atoms): 238 s on 16 vCPUs (AMD EPYC).", "search for an intact product with the learned potential PET-MAD and D3(BJ) (82 atoms): 269 s on 16 vCPUs (AMD EPYC)."]}